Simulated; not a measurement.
{"formula": "Rb3Sc2CrTe6", "space_group": "C2/m", "property": "relaxed structure and formation energy", "method": {"name": "r²SCAN+rVV10", "program": "dft"}, "notes": ["A learned potential took the relaxation's first steps, and DFT finished it. No distortion of lower symmetry was looked for, except any that an order of spins or orbitals brings, so the crystal may be unstable against one.", "The values with spin–orbit coupling rest on a further run, with no atom moved and the spins started along c. All the others leave it out.", "The hull is built from a list of measured and predicted phases of these elements, in the same method. Most of those were relaxed by a learned potential and then loosely by DFT, which in a few left the potential's cell as it was.", "In our tests the cohesive energies of 22 transition metals missed by 0.4 eV per atom on average, and a compound carries its elements' errors in proportion.", "A label such as Rb1 counts that element's sites, in the structure's order.", "Our list of phases has no other structure of this formula, so none was compared.", "Without a U, the gap in r²SCAN+rVV10 of a compound with moments on an open d shell can be several times too narrow.", "With spin–orbit coupling a gap in r²SCAN+rVV10 is usually too narrow, so it needn't be nearer the real one than the gap without.", "r²SCAN+rVV10 can choose the wrong magnetic order, or give one to a crystal that really has none."], "caution": "Some of these results are doubtful; see the notes after them.", "values": {"formation_energy_eV_per_atom": -1.229, "energy_above_hull_meV_per_atom": 18, "cohesive_energy_eV_per_atom": 3.7, "band_gap_eV": 0.8, "gap_is_direct": false, "least_direct_gap_eV": 0.92, "density_g_per_cm3": 4.94, "volume_Å3_per_atom": 32.63, "magnetic_order": "ferromagnetic", "kind_of_order_is_decided_in_this_method": false, "net_moment_μB_per_formula_unit": 3.0, "formation_energy_with_spin_orbit_eV_per_atom": -1.222, "band_gap_with_spin_orbit_eV": 0.52, "dimensions_of_bonding": 3, "is_polar": false, "nearest_neighbours_Å": {"Cr–Te": 2.82, "Sc–Te": 2.95, "Rb–Te": 3.56}, "neighbours": {"Rb1": "6 Te (4 at 3.56 and 2 at 3.65 Å)", "Rb2": "6 Te (2 at 3.56, 2 at 3.59 and 2 at 3.62 Å)", "Sc": "6 Te at 2.95 Å [ScTe₆ octahedron, angles 83 to 95°]", "Cr": "6 Te (4 at 2.82 and 2 at 2.83 Å) [CrTe₆ octahedron]", "Te1": "1 Cr at 2.83 Å, 2 Sc at 2.95 Å and 3 Rb (2 at 3.59 and 1 at 3.65 Å)", "Te2": "1 Cr at 2.82 Å, 2 Sc at 2.95 Å and 3 Rb (2 at 3.56 and 1 at 3.62 Å)"}, "lowest_mixture_of_other_formulas": [{"formula": "RbScTe2", "space_group": "R-3m", "share_of_atoms": 0.667, "formation_energy_eV_per_atom": -1.474, "structure_is_by_analogy": true}, {"formula": "RbCrTe2", "space_group": "R3m", "share_of_atoms": 0.333, "formation_energy_eV_per_atom": -0.793, "structure_is_by_analogy": true}], "energy_above_that_mixture_meV_per_atom": 18}, "structure": {"cell": {"a": 7.356, "b": 12.743, "c": 8.709, "beta": 106.39}, "sites": [["Rb", "2a", 0, 0, 0], ["Rb", "4g", 0, 0.328, 0], ["Sc", "4h", 0, 0.166, 0.5], ["Cr", "2d", 0, 0.5, 0.5], ["Te", "4i", 0.2429, 0, 0.6881], ["Te", "8j", 0.2218, 0.34, 0.6857]], "relaxed_in": "r²SCAN+rVV10", "before_relaxation": {"source": "a calculated one from the Alexandria database", "space_group": "C2/m", "cell": {"a": 7.424, "b": 12.863, "c": 8.805, "beta": 106.37}, "sites": [["Rb", "2a", 0, 0, 0], ["Rb", "4g", 0, 0.329, 0], ["Sc", "4h", 0, 0.1661, 0.5], ["Cr", "2d", 0, 0.5, 0.5], ["Te", "4i", 0.2431, 0, 0.6849], ["Te", "8j", 0.2204, 0.3405, 0.6831]]}}, "notes_on_the_results": {"notes": ["Through its 6 Te, Sc shares edges with 3 Sc and 3 Cr. Through its 6 Te, Cr shares edges with 6 Sc. That count leaves out Rb.", "The formation energy is relative to bcc Rb, hcp Sc (ferromagnetic in r²SCAN+rVV10, unlike the real metal; the moments lower that metal by about 40 meV per Sc atom), antiferromagnetic bcc Cr and trigonal Te.", "The magnetic order is undecided, since the lowest states are too close to rank with confidence.", "The gap depends on the order: in r²SCAN+rVV10 and on the same k-points, another state, with opposed spins and no net moment, has a gap that is 0.07 eV wider.", "The band gap is indirect, from Γ to the zone-boundary point k = (0, 1, 0). Both edges of the gap belong to the majority spin. The least direct gap within one spin lies at Γ. Here k is in the reciprocal axes of the conventional cell."], "on_the_method": {"known_error": "On compounds with a large volume per atom in our tests, it missed measured formation enthalpies by 0.06 eV per atom and volumes by 1.7% on average. Its competing phases and elements may have used any of our builds. Put on one zero, their energies agreed within 0.13 meV per atom in nine of ten, but about one magnetic run in fifty ended in another state."}}, "run_times": {"relaxation_and_ground_state": ["The learned potential PET-OMat, first guess at the structure, which DFT may not use (12 atoms): 7 s on 4 vCPUs (Intel Xeon).", "r²SCAN+rVV10 single point, 3 runs (12 atoms, spin-polarised): from 23 s to 31 s (both of those: 36 k-points, light settings) on 4 vCPUs (Intel Xeon), summing to 80 s.", "r²SCAN+rVV10 single point, 12 runs (spin-polarised): from 10 s (12 atoms, 40 k-points, light settings) to 68 s (48 atoms, 12 k-points, light settings) on 16 vCPUs (Intel Xeon), summing to 4.9 min.", "r²SCAN+rVV10 relaxation (12 atoms, 48 k-points, spin-polarised, 5 steps): 15 s on 16 vCPUs (AMD EPYC).", "r²SCAN+rVV10 single point with band energies, 3 runs (12 atoms, spin-polarised): from 17 s (40 k-points, bands at 12 k-points) to 51 s (100 k-points, bands at 112 k-points) on 16 vCPUs (Intel Xeon), summing to 91 s.", "r²SCAN+rVV10+SOC single point with band energies, 2 runs (12 atoms, 40 k-points): 28 s (bands at 12 k-points) and 29 s (with a search for the band edges over many further k-points) on 16 vCPUs.", "Together these used 2.1 vCPU-hours."]}}